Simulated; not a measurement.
{"formula": "HfRh3", "space_group": "Pm-3m", "property": "relaxed structure and ground state", "method": {"name": "r²SCAN+D4", "program": "dft", "in_general": "The crystal is relaxed with density functional theory in a plane-wave PAW code, using r²SCAN+D4, with spin. That is r²SCAN, a meta-GGA functional, with the D4 correction for dispersion forces. DFT starts from a learned potential's guess (PET-MAD or PET-OMat) where that lies near the starting structure, and from the starting structure too where the guess goes far. A few collinear magnetic orders are tried wherever a moment survives, and the relaxation keeps the starting symmetry unless such an order lowers it. All this is at 0 K, for perfectly ordered crystals, without zero-point energy, spin–orbit coupling or a Hubbard U. D4 adds an attraction between pairs of atoms, whose strength goes by their elements, their numbers of neighbours and their estimated charges, and a term for triples. For many elements the pairs' strength can change abruptly with the number of neighbours, which put steps of up to 40 meV per atom in the energies of their measured crystals as we scaled the cells. Such steps turned up with Be, Na, Mg, K, Ca, Cr, Mn, Fe, Co, Ni, Rb, Sr, Tc, Ru, Pd, In, Sn, Cs, Ba, Eu, Re, Os, Tl and Pb, though seldom with some of them. Smaller ones, of up to about 7 meV per atom, also turned up with some of the other elements, most often Mo and W."}, "values": {"volume_Å3_per_atom": 14.89, "density_g_per_cm3": 13.58, "formation_energy_eV_per_atom": -0.763, "band_gap_eV": 0.0, "magnetic_order": "none"}, "structure": {"cell": {"a": 3.905}, "sites": [["Hf", "1a", 0, 0, 0], ["Rh", "3c", 0, 0.5, 0.5]], "relaxed_in": "r²SCAN+D4", "starting_structure": "a measured one from the Crystallography Open Database", "before_relaxation": {"space_group": "Pm-3m", "cell": {"a": 3.911}, "sites": [["Hf", "1a", 0, 0, 0], ["Rh", "3c", 0, 0.5, 0.5]]}}, "measured": ["Measured at an unlisted temperature: a = 3.911 Å (Transactions of the American Institute of Mining, Metallurgical and Petroleum Engineers 215, 976, 1959; COD 1537856). The relaxed volume is 0.5% smaller."], "notes_on_the_results": {"notes": ["Relaxed HfRh₃: space group Pm-3m, 4 atoms in the primitive cell, 14.89 Å³ per atom, 13.58 g/cm³", "Neighbours: Hf has 12 Rh at 2.76 Å [cuboctahedron]. Rh has 4 Hf at 2.76 Å and 8 Rh at 2.76 Å [cuboctahedron]. The shortest Hf–Hf distance is 3.91 Å.", "Formation energy: −0.763 eV per atom, from hcp Hf (space group P6_3/mmc) and fcc Rh (space group Fm-3m).", "Magnetism: no moments. No lower state came from starting with parallel or opposed spins.", "Band gap (r²SCAN+D4): none, so it is a metal. The density of states at the Fermi level, averaged over about 0.1 eV, is 0.79 per eV per atom."]}, "run_times": {"this_calculation": ["r²SCAN+D4 single point, 16 runs: from 2 s (4 atoms, 686 k-points, light settings) to 64 s (8 atoms, 432 k-points, spin-polarised, light settings) on 4 vCPUs, summing to 5.0 min.", "r²SCAN+D4 relaxation, 2 runs (4 atoms): 10 s (686 k-points, 5 steps) and 22 s (3,456 k-points, 4 steps) on 4 vCPUs (AMD EPYC).", "r²SCAN+D4 single point with band energies (4 atoms, 686 k-points, bands at 140 k-points): 4 s on 4 vCPUs (AMD EPYC).", "Together these used 22 vCPU-minutes."]}}